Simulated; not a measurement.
{"formula": "Ta4SiSb2", "space_group": "I4/mcm", "property": "Mössbauer parameters", "of": {"nucleus": "121Sb"}, "method": {"name": "r²SCAN", "program": "dft", "known_error": "In our tests its isomer shifts missed 16 measured ones by 0.5 mm/s on average, and its quadrupole couplings missed 83 measured ones of various elements, three of them Sb's, by 10% in the median."}, "notes": ["The parameters are for atoms at rest. Velocities are for the γ ray of 37.13 keV. The coupling is eQVzz, for the ground level's tabulated quadrupole moment Q of −543 mb (Stone, IAEA, INDC(NDS)-0833, 2021).", "The isomer shift is against InSb, from the density at the nucleus by a straight line that is fitted to the measured shifts of 16 sites. In our tests that line put InSb itself at +0.47 mm/s, and not at zero. How well it ranks similar crystals hasn't been tested.", "Spin–orbit coupling is left out, which can move the gradients at and beside Ta and Sb. In our tests it moved some heavy elements' by next to nothing, and Bi's in Bi₂Se₃ by over half."], "structure": {"cell": {"a": 10.41, "c": 4.884}, "sites": [["Ta", "16k", 0.0849, 0.2049, 0], ["Si", "4a", 0, 0, 0.25], ["Sb", "8h", 0.1404, 0.6404, 0]], "relaxed_in": "r²SCAN", "starting_structure": "a guess, made by putting other elements into another crystal's structure, and relaxing or resizing it with learned potentials"}, "values": {"sites": {"Sb": {"isomer_shift_mm_per_s": 1.68, "quadrupole_coupling_mm_per_s": -2.99, "Vzz_1e21_V_per_m2": 6.83, "asymmetry": 0.03, "Vzz_axis": "along c"}}}, "ground_state": {"method": "r²SCAN", "program": "dft", "energy_above_hull_meV_per_atom": 31, "magnetic_order": "none"}, "notes_on_the_results": {"notes": ["By Löwdin's projections, Sb's valence shell holds 1.52 s and 3.57 p electrons, of which the p orbital along the axis of Vzz holds 1.17 electrons, and the two across it 1.20 each on average. These counts move charge from anions to cations, so they compare only between sites with like neighbours, and to about 0.03 electron. In our tests an imbalance of under 0.2 electron followed the gradient poorly. In a few test crystals an s electron was worth about −19 mm/s of shift, and a p electron +1."]}, "run_times": {"this_property": ["r²SCAN single point with electric field gradients (14 atoms, 648 k-points): 9 s on 16 vCPUs (AMD EPYC).", "r²SCAN single point with electric field gradients (14 atoms, 320 k-points): 27 s on 4 vCPUs (Intel Xeon).", "r²SCAN single point (14 atoms, 320 k-points): 41 s on 4 vCPUs (Intel Xeon).", "Together these used 6.9 vCPU-minutes."]}}